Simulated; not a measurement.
{"formula": "SrLaCuTe2S", "space_group": "Cmcm", "property": "lattice thermal conductivity", "of": {"temperature_K": 300}, "method": {"name": "the phonons' Boltzmann equation with three-phonon, four-phonon and isotope scattering, and wave-like tunnelling between branches, on forces from r²SCAN+rVV10", "program": "The DFT code, phono3py 4.13 and FourPhonon 1.3, with our own scripts for the force constants", "known_error": "In our tests near 300 K, some in PBEsol, crystals that were too anharmonic for this method or had imaginary modes came out at 0.3 to 4 times the measured value."}, "notes": ["The crystal is taken as perfectly ordered, and any mixing of its elements on one kind of site, as in a solid solution, would usually lower the conductivity, and greatly if their masses differ widely.", "Wavevectors q are in the reciprocal axes of the conventional cell. After ≡ comes the shortest equivalent one.", "The values leave out spin–orbit coupling.", "The remaining notes are on the crystal's structure and ground state.", "r²SCAN+rVV10 puts Cu's and Ag's filled d levels too high, so such a compound's gap is typically 0.6 to 1.1 eV too narrow, and can close.", "With spin–orbit coupling a gap in r²SCAN+rVV10 is usually too narrow, so it needn't be nearer the real one than the gap without."], "caution": "Some of these results are doubtful; see the notes after them.", "structure": {"cell": {"a": 4.302, "b": 14.271, "c": 10.925}, "sites": [["Sr", "4c", 0, 0.2812, 0.25], ["La", "4a", 0, 0, 0], ["Cu", "4c", 0, 0.5253, 0.25], ["Te", "8f", 0, 0.3481, 0.5747], ["S", "4c", 0, 0.9353, 0.25]], "relaxed_in": "r²SCAN+rVV10", "starting_structure": "a calculated one from the Open Quantum Materials Database"}, "values": {"conductivity_W_per_m_K": null}, "ground_state": {"method": "r²SCAN+rVV10", "program": "dft", "energy_above_hull_meV_per_atom": 84, "magnetic_order": "none"}, "notes_on_the_results": {"notes": ["The conductivity isn't settled, since at 300 K the calculated widths of its phonons are on average 38.3% of their frequencies, counting none as over 100%, and we trust this perturbation theory only up to 8%. The fitted force constants give no imaginary phonon.", "The solution itself came to 0.35 W/(m K), as a mean over directions. That and the figures below may be far off, and count as no values. In our tests, crystals that were too anharmonic mostly came out at 0.4 to 0.9 times their measured conductivities, but CuI at 4 times. The force constants were fitted to the forces in 118 randomly displaced supercells, with Born charges found by perturbation theory with r²SCAN.", "By direction, the solution came to 0.37 W/(m K) along a, 0.26 along b and 0.43 along c.", "The heat capacity is 1.43 MJ/(m³ K). In displacements as large as classical thermal motion's, the cubic forces are 20% of the harmonic ones. The strongest bonds set that figure, which says little of a loosely held atom. Over all the modes, most of which carry little heat, the phonons' widths are on average 38.3% of their frequencies. Four-phonon collisions make 36% of the scattering of those that carry the heat.", "Half of the heat is carried by phonons below 112 cm⁻¹, and nine tenths below 263, in a spectrum that reaches 280 and whose widest gap runs from 223 to 239. Half is carried by free paths of over 1.9 nm, in modes that hold 3.5% of the heat capacity. Half is carried by phonons that are faster than 1.3 km/s, and half by those that live longer than 1.3 ps. These medians follow whichever modes still carry the heat, so more scattering can raise them.", "By frequency, in steps of 50 cm⁻¹ from zero, the shares of the heat are 18, 25, 17, 3, 6 and 30%. By branch, counted from the lowest at each wavevector, the first 6 carry 3, 3, 6, 5, 4 and 4%, and the other 30 together 75%.", "These are the 8 modes with the largest shares of the heat on this mesh of 750 wavevectors, each with its number of equivalent wavevectors, its frequency, speed and lifetime, and their joint share: branch 35 at q = (1/15, 1/5, 1/5), ×8, 260 cm⁻¹, 4.0 km/s, 1.9 ps, 2.0%; branch 1 at q = (0, 0, 1/5), ×2, 13 cm⁻¹, 2.2 km/s, 9.6 ps, 1.7%; branch 35 at q = (1/15, 2/5, 1/5), ×8, 254 cm⁻¹, 3.2 km/s, 1.6 ps, 1.1%; branch 35 at q = (0, 1/5, 1/5), ×4, 267 cm⁻¹, 3.9 km/s, 1.8 ps, 0.9%; branch 35 at q = (2/15, 3/5, 2/5), ×8, 260 cm⁻¹, 2.1 km/s, 2.9 ps, 0.8%; branch 5 at q = (0, 1/5, 1/5), ×4, 30 cm⁻¹, 3.6 km/s, 1.1 ps, 0.8%; branch 35 at q = (2/15, 1/5, 1/5), ×8, 252 cm⁻¹, 3.1 km/s, 1.3 ps, 0.8%; branch 35 at q = (1/15, 0, 1/5), ×4, 265 cm⁻¹, 4.1 km/s, 1.4 ps, 0.8%. The modes nearest Γ also stand for the longer waves that the mesh misses, so their shares, and those of the lowest frequencies, depend on the mesh. The four-phonon rates are sampled at random, so the lifetime and share of a mode that is scattered mostly that way can be far off.", "It would be 99% higher without four-phonon scattering, 3% higher with one isotope of each element, and the same by relaxation times, which treat every collision as resisting the flow. The rise without four-phonon scattering is more than those collisions' share suggests, partly since it rests on modes with little other scattering, which are sampled coarsely. Tunnelling between modes gives 46% of it, or 0.16 W/(m K), which is left out of the shares of the heat above. In grains of 100 nm, whose walls scatter every phonon, it is 0.35 W/(m K), or 100% as much. That includes 0.16 W/(m K) of tunnelling, which was calculated again with the walls' scattering added to the modes' widths. Of the heat in those grains, tunnelling aside, half is carried below 112 cm⁻¹ and nine tenths below 263, and the lowest three branches carry 11%. With tunnelling, the conductivity within such a grain is 0.36 W/(m K) along a, 0.26 along b and 0.42 along c. Tunnelling isn't calculated again for the mean values without four-phonon scattering and with one isotope of each element, but is held at 0.16 W/(m K).", "By the fitted force constants, the lowest optical mode at Γ is 26 cm⁻¹, moving the atoms mostly along a, with 89% of its kinetic energy on Cu; and the lowest mode of the waves that double the cell, at the zone-boundary point q = (1, 0, 0) ≡ (0, 1, 0), is 25 cm⁻¹, moving the atoms mostly along a, with 95% of its kinetic energy on Cu. Under 40 cm⁻¹ the fit can be off by tens of cm⁻¹, and can hide a weak instability. A mode can be low because its atoms are heavy, so these shares needn't show which atom is held most loosely.", "At 300 K its phonons are strongly damped. Heat then also shifts their frequencies, which is left out, and can change the value by a third or more.", "A separate calculation of its harmonic spectrum, by frozen waves, found no imaginary mode at its own wavevectors."]}, "run_times": {"this_property": ["Drawing of randomly displaced supercells: 1 s on 4 vCPUs (AMD EPYC).", "r²SCAN+rVV10 single point, 122 runs: from 12 s (36 atoms, 2×2×2 k-mesh) to 66 s (60 atoms, 18 k-points) on 16 vCPUs, summing to 46 min.", "r²SCAN DFPT permittivity and Born charges with their ground state (12 atoms, 80 k-points, further k-points of its own for the field's response): 72 s on 16 vCPUs (AMD EPYC).", "phono3py and FourPhonon, phonon Boltzmann transport with three-phonon scattering and randomly sampled four-phonon processes, after a fit of force constants to given forces (12 atoms, 750 three-phonon q-points): 3.9 min on 16 vCPUs (AMD EPYC).", "Together these used 14 vCPU-hours."]}}